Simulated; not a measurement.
{"formula": "Cu2HfTe2Se", "space_group": "C2/m", "property": "point defect", "of": {"defect": "Te on Se's site"}, "method": {"name": "HSE06 supercell at one k-point, with the atoms held where r²SCAN left them after a search in PBEsol, and corrected for its size", "program": "VASP 6.6.1, with our DFT code for the band gap and the permittivities, and pydefect 0.10.1 for the correction"}, "notes": ["Charges from +2 to −2 were calculated, in a supercell of 48 atoms whose images lie 10.8 Å apart. There, at one mean-value k-point, away from Γ, VASP relaxed 15 defect structures with PBEsol, and then, with r²SCAN, the best at each charge that the defect held. A relaxation stops, often at its first step in the second functional, once it is predicted to gain under 4 meV more in the first or 8 meV in the second, and that gain is counted. One that runs out of steps may have up to 50 meV left. The size correction (after Kumagai and Oba) uses a static permittivity of 11 to 20 by axis.", "An electron that might trap itself beside it wasn't sought. Only the nearest neighbours are listed, so longer bonds may be left out.", "The remaining notes are on the crystal's structure and ground state.", "r²SCAN puts Cu's and Ag's filled d levels too high, so such a compound's gap is typically 0.6 to 1.1 eV too narrow, and can close."], "values": {"host_band_gap_eV": 0.89, "stable_charges": [0], "transition_levels": []}, "structure": {"cell": {"a": 19.885, "b": 4.021, "c": 7.238, "beta": 98.39}, "sites": [["Cu", "4i", 0.0451, 0, 0.1569], ["Cu", "4i", 0.287, 0, 0.5761], ["Hf", "4i", 0.3579, 0, 0.9488], ["Te", "4i", 0.2498, 0, 0.2166], ["Te", "4i", 0.419, 0, 0.6294], ["Se", "4i", 0.083, 0, 0.854]], "relaxed_in": "r²SCAN", "starting_structure": "a calculated one from the Open Quantum Materials Database"}, "ground_state": {"method": "r²SCAN", "program": "our DFT code", "energy_above_hull_meV_per_atom": 14, "magnetic_order": "none"}, "notes_on_the_results": {"notes": ["VASP then ran HSE06 on one of the defect's structures and on the perfect cell, with the atoms held. Those are the states that were stable in r²SCAN or might become so, and the hybrid hasn't tested any other charge. The valence-band top is the perfect cell's highest level, moved by r²SCAN's step from its k-point to the true top, and the gap of 0.9 eV is HSE06's by our DFT code. These values leave out spin–orbit coupling, which narrows the ground state's gap by 0.09 eV.", "The defect is neutral at every Fermi level, with no level found in the gap. No positive state was found to be stable in the gap. No negative state was found to be stable in the gap.", "Counting from the valence-band top, the study from r²SCAN's energies, in the same gap, has no level in the gap.", "At a charge of 0, it has 2 Cu at 2.59 to 2.65 Å and 2 Hf at 2.84 Å, where Se had 2 Cu at 2.42 to 2.54 Å and 2 Hf at 2.64 Å, and lies 0.3 Å off the site."], "on_the_method": {"known_error": "This sort of defect wasn't checked systematically, but donors' levels deeper than 0.1 eV were 0.3 eV from measured ones on average, and anion vacancies' 0.5 eV."}}, "run_times": {"this_property": ["Our DFT code, r²SCAN single point (12 atoms, 36 k-points): 14 s on 4 vCPUs (AMD EPYC).", "Our DFT code, HSE06 single point with band energies (12 atoms, 64 k-points, bands at 4 k-points): 6.8 min on 16 vCPUs (AMD EPYC).", "Our DFT code, HSE06 single point (12 atoms, 64 k-points): 3.2 min on 16 vCPUs (AMD EPYC).", "Our DFT code, r²SCAN single point with band energies (12 atoms, 80 k-points, bands at 4 k-points): 19 s on 4 vCPUs (AMD EPYC).", "Our DFT code, r²SCAN DFPT Γ-point phonons, permittivity and Born charges with their ground state (12 atoms, 135 k-points, 375-point k-mesh for the density and further k-points of its own for the field's response): 5.8 min on 16 vCPUs (AMD EPYC).", "pydefect, finite-size charge corrections, 12 runs: 2 to 3 s each on 4 vCPUs (Intel Xeon), summing to 25 s.", "Its runs, timed or not, include those on the perfect crystal, and the semilocal search for the defect's structures."]}}